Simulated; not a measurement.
{"formula": "Ag2SnSeS2", "space_group": "Cmc2_1", "property": "large polarons", "method": {"name": "r²SCAN+rVV10, by Fröhlich's model and Feynman's solution of it, from the band masses, the Born charges and the vibrations at Γ, with the response to a field in r²SCAN", "program": "dft", "known_error": "In our tests on six simple semiconductors and halides, the electrons' coupling lay within 20% of the value that follows from measurements in five (listed by Devreese, arXiv:cond-mat/0004497) and was half of it in CuCl (whose measured phonon we took from memory), and holes, edges of d or f bands and compounds of Pb, Bi or Po weren't tested."}, "notes": ["Spin–orbit coupling is left out. Where an edge is made of the levels of Sn or Se, other than s levels, it can change that carrier's mass severalfold, and the other values change with the mass.", "Masses are in electron masses, at the polar phonons' energy from each band edge, and α is the Fröhlich coupling. The model leaves out short-range forces, which can trap a carrier whatever its α.", "Here k is in the reciprocal vectors of the cell that is given.", "The remaining notes are on the crystal's structure and ground state.", "r²SCAN+rVV10 puts Cu's and Ag's filled d levels too high, so such a compound's gap is typically 0.6 to 1.1 eV too narrow, and can close."], "caution": "Some of these results are doubtful; see the notes after them.", "values": {"electron_frohlich_coupling": null, "electron_polaron_binding_meV": null, "electron_polaron_mass_m_e": null, "hole_frohlich_coupling": null, "hole_polaron_binding_meV": null, "hole_polaron_mass_m_e": null, "mean_longitudinal_polar_phonon_meV": null}, "structure": {"cell": {"a": 12.276, "b": 7.176, "c": 6.844}, "sites": [["Ag", "8b", 0.174, 0.1447, 0], ["Sn", "4a", 0, 0.3287, 0.4623], ["Se", "4a", 0, 0.3275, 0.8449], ["S", "8b", 0.164, 0.1797, 0.3644]], "relaxed_in": "r²SCAN+rVV10", "starting_structure": "a calculated one from the Alexandria database"}, "ground_state": {"method": "r²SCAN+rVV10", "program": "dft", "energy_above_hull_meV_per_atom": 40, "magnetic_order": "none"}, "notes_on_the_results": {"notes": ["A polar vibration is so soft that the coupling depends on small errors in the forces. The lowest polar one lies at 23 cm⁻¹, and its kinetic energy is 71% Ag and 13% S. Adding (2.5 meV)² to the square of each vibration's energy changes the coupling by more than our limit of 8%.", "ε∞ is 8.67 and ε₀ is 11.6, and 1/ε∞ − 1/ε₀, as a mean over directions, is 0.0293. The longitudinal polar modes that screen most lie between 6 and 46 meV. One mean stands for them only roughly. Of all this, only ε∞ counts as a value.", "Electrons, at Γ: the conductivity mass is 0.089, and α uses ⟨√m⟩² = 0.090. Summed over the polar modes, α is 0.23, and with a mean phonon of 22 meV the length √(ħ/2mω) is 43.5 Å. The polaron is bound by 5.2 meV, and its mass is 0.092. None of these numbers for the electrons counts as a value, since they rest on that soft vibration.", "Holes, at Γ: the conductivity mass is 0.52, and α uses ⟨√m⟩² = 0.72, over 2 bands. Summed over the polar modes, α is 0.66, and with a mean phonon of 22 meV the length √(ħ/2mω) is 15.4 Å. The polaron is bound by 14.8 meV, and its mass is 0.64. With the band's anisotropy, the coupling is taken to add to the polaron's mass as α = 1.13 would in a round band. By direction and band, the masses run from about 0.099 to 5.6 or more, so one mass stands for them only roughly. None of these numbers for the holes counts as a value, since they rest on that soft vibration, and since in r²SCAN+rVV10 another valley at a point near k = (1, 0.25, 0), or a flat stretch of the band, lies within 0.05 eV of their edge, and the model leaves that out.", "With so narrow a calculated gap, ε∞ and a light band's mass can be far off, and the polarons' values with them."]}, "run_times": {"this_property": ["r²SCAN+rVV10 finite-difference Γ-point phonons with their ground state (12 atoms, 128 k-points): 3.4 min on 16 vCPUs (AMD EPYC).", "r²SCAN DFPT permittivity and Born charges with their ground state (12 atoms, 128 k-points, further k-points of its own for the field's response): 89 s on 16 vCPUs (AMD EPYC).", "r²SCAN+rVV10 single point with band energies (12 atoms, 96 k-points, bands at 56 k-points): 16 s on 16 vCPUs (AMD EPYC).", "r²SCAN+rVV10 single point with band energies, 3 runs (12 atoms, 96 k-points, bands at 7 k-points): 24 to 28 s each on 4 vCPUs (AMD EPYC), summing to 79 s.", "Together these used 87 vCPU-minutes."]}}